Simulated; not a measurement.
{"formula": "CaPt4In6", "space_group": "I-42m", "property": "relaxed structure and formation energy", "method": {"name": "r²SCAN", "program": "our DFT code", "known_error": "On alloys and other crystals with few anions or none in our tests, it missed measured formation enthalpies by 0.05 eV per atom and volumes by 1.5% on average. Its competing phases and elements may have used any of our builds. Put on one zero, their energies agreed within 0.13 meV per atom in nine of ten, but about one magnetic run in fifty ended in another state."}, "notes": ["A learned potential took the relaxation's first steps, and DFT finished it. No distortion of lower symmetry was looked for, except any that an order of spins or orbitals brings, so the crystal may be unstable against one.", "The values with spin–orbit coupling rest on a further run, with no atom moved. All the others leave it out. In our tests on six compounds, our DFT code and VASP differed by 0.01 eV per atom on average in the coupling's effect on the formation energy.", "The hull is built from a list of measured and predicted phases of these elements, in the same method. Most of those were relaxed by a learned potential and then loosely by DFT, which in a few left the potential's cell as it was.", "In our tests the cohesive energies of 22 transition metals missed by 0.4 eV per atom on average, and a compound carries its elements' errors in proportion.", "The states at the Fermi level are averaged over about 0.1 eV.", "A label such as In1 counts that element's sites, in the structure's order.", "The formation energy is relative to fcc Ca, fcc Pt and tetragonal In.", "Our list of phases has no other structure of this formula, so none was compared."], "structure": {"cell": {"a": 7.002, "c": 9.967}, "sites": [["Ca", "2a", 0, 0, 0], ["Pt", "8i", 0.1795, 0.1795, 0.4251], ["In", "4c", 0, 0.5, 0], ["In", "8i", 0.1704, 0.1704, 0.7068]], "relaxed_in": "r²SCAN", "before_relaxation": {"source": "a calculated one from the Alexandria database", "space_group": "I-42m", "cell": {"a": 7.053, "c": 10.068}, "sites": [["Ca", "2a", 0, 0, 0], ["Pt", "8i", 0.1789, 0.1789, 0.4258], ["In", "4c", 0, 0.5, 0], ["In", "8i", 0.1709, 0.1709, 0.7078]]}}, "values": {"formation_energy_eV_per_atom": -0.682, "energy_above_hull_meV_per_atom": 25, "cohesive_energy_eV_per_atom": 4.24, "band_gap_eV": 0.0, "states_at_fermi_level_per_eV_per_atom": 0.45, "unenhanced_sommerfeld_coefficient_mJ_per_K2_per_mol_of_atoms": 1.06, "density_g_per_cm3": 10.26, "volume_Å3_per_atom": 22.21, "magnetic_order": "none", "formation_energy_with_spin_orbit_eV_per_atom": -0.662, "band_gap_with_spin_orbit_eV": 0.0, "states_at_fermi_level_with_spin_orbit_per_eV_per_atom": 0.42, "dimensions_of_bonding": 3, "is_polar": false, "nearest_neighbours_Å": {"Pt–In": 2.64, "Ca–Pt": 3.26}, "neighbours": {"Ca": "4 Pt at 3.26 Å and 12 In (4 at 3.37, 4 at 3.50 and 4 at 3.86 Å)", "Pt": "6 In at 2.64 to 2.81 Å, 2 Pt at 2.92 Å and 1 Ca at 3.26 Å", "In1": "4 Pt at 2.68 Å, 4 In at 3.32 Å and 2 Ca at 3.50 Å", "In2": "4 Pt (1 at 2.64, 2 at 2.78 and 1 at 2.81 Å), 7 In (2 at 3.32, 1 at 3.37 and 4 at 3.77 Å) and 2 Ca at 3.37 and 3.86 Å"}, "lowest_mixture_of_other_formulas": [{"formula": "PtIn2", "space_group": "Fm-3m", "share_of_atoms": 0.727, "formation_energy_eV_per_atom": -0.608, "structure_is_from": "the Materials Project"}, {"formula": "CaPtIn", "space_group": "Pnma", "share_of_atoms": 0.182, "formation_energy_eV_per_atom": -0.944, "structure_is_from": "the Materials Project"}, {"formula": "CaPt2", "space_group": "Fd-3m", "share_of_atoms": 0.091, "formation_energy_eV_per_atom": -1.024, "structure_is_from": "the Materials Project"}], "energy_above_that_mixture_meV_per_atom": 25}, "notes_on_the_results": {"notes": ["The relaxed crystal is itself among the listed phases, one from Alexandria.", "No lower state came from starting with parallel spins."]}, "run_times": {"relaxation_and_ground_state": ["The learned potential PET-MAD, first guess at the structure, which DFT may not use (11 atoms): 13 s on 4 vCPUs (AMD EPYC).", "Our DFT code, r²SCAN single point, 5 runs (11 atoms): from 11 s (5×5×5 k-mesh, light settings) to 26 s (7×7×7 k-mesh) on 4 vCPUs (AMD EPYC), summing to 99 s.", "Our DFT code, r²SCAN relaxation (11 atoms, 192 k-points, 5 steps): 17 s on 16 vCPUs (AMD EPYC).", "Our DFT code, r²SCAN single point with band energies (11 atoms, 200 k-points, bands at 106 k-points): 16 s on 16 vCPUs (AMD EPYC).", "Our DFT code, r²SCAN single point with density of states (11 atoms, 75 k-points, 600-point k-mesh for the density of states): 28 s on 4 vCPUs (AMD EPYC).", "Our DFT code, r²SCAN+SOC single point with density of states (11 atoms, 75 k-points, 600-point k-mesh for the density of states): 33 s on 16 vCPUs (AMD EPYC).", "Together these used 27 vCPU-minutes."]}}